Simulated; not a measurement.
{"formula": "NaH3Se2O6", "space_group": "P2_1/c", "property": "infrared spectrum", "method": {"name": "r²SCAN, from the harmonic vibrations at Γ and the Born charges", "program": "dft", "known_error": "In our tests of r²SCAN on 200 measured infrared and Raman lines of 41 crystals, half of the frequencies were within 1.6% and nine in ten within 7%, soft ones worst, but no intensity was compared with a measurement."}, "notes": ["By symmetry, the optical modes are 15Ag + 15Bg, seen in Raman spectra alone; and 20Au + 19Bu, seen in infrared spectra alone.", "Only a few kinds of bond are examined in naming a mode's motion, so it may also stretch others.", "The lines are at their harmonic, transverse frequencies, and a negative one is imaginary. Stability away from Γ wasn't calculated. Intensities are areas, averaged over directions and for a mole of the formula as it's written. A relative one has the largest as 100, and is null where symmetry forbids the line. Brackets give the direction of the field that is absorbed. Only the main shares of the kinetic energy are given.", "The remaining notes are on the crystal's structure and ground state.", "The gap in r²SCAN is typically 20 to 30% too narrow, by our tests."], "caution": "Some of these results are doubtful; see the notes after them.", "structure": {"cell": {"a": 4.338, "b": 6.266, "c": 11.144, "beta": 109.01}, "sites": [["Na", "2a", 0, 0, 0], ["H", "2c", 0, 0, 0.5], ["H", "4e", 0.1904, 0.0628, 0.8099], ["Se", "4e", 0.3067, 0.6378, 0.8476], ["O", "4e", 0.0264, 0.1835, 0.7946], ["O", "4e", 0.1108, 0.6485, 0.9588], ["O", "4e", 0.4555, 0.6161, 0.361]], "relaxed_in": "r²SCAN", "starting_structure": "a calculated one from the Materials Project"}, "values": {"infrared_active_lines": 39, "strongest_line_cm-1": null, "as_calculated_for_the_unstable_structure": {"strongest_line_cm-1": null, "its_intensity_km_per_mol": null, "total_intensity_km_per_mol": 21921, "highest_polar_longitudinal_frequency_cm-1": 2894, "lines": [{"frequency_cm-1": -760, "symmetry": "Bu (⊥ b)", "relative_intensity": 100, "raman_active": false, "kinetic_energy": "H 72%, O 21%", "motion": "stretches O–H antisymmetrically"}, {"frequency_cm-1": -383, "symmetry": "Au (∥ b)", "relative_intensity": 17, "raman_active": false, "kinetic_energy": "H 49%, O 23%, Na 19%"}, {"frequency_cm-1": 58, "symmetry": "Bu (⊥ b)", "relative_intensity": 0, "raman_active": false, "kinetic_energy": "O 55%, Se 23%, Na 21%"}, {"frequency_cm-1": 60, "symmetry": "Au (∥ b)", "relative_intensity": 0, "raman_active": false, "kinetic_energy": "O 62%, Se 30%", "motion": "shifts H₃Se₂O₆ groups"}, {"frequency_cm-1": 61, "symmetry": "Ag", "relative_intensity": null, "raman_active": true, "kinetic_energy": "Se 56%, O 43%", "motion": "turns H₃Se₂O₆ groups"}, {"frequency_cm-1": 66, "symmetry": "Bg", "relative_intensity": null, "raman_active": true, "kinetic_energy": "Se 60%, O 39%", "motion": "turns H₃Se₂O₆ groups"}, {"frequency_cm-1": 73, "symmetry": "Au (∥ b)", "relative_intensity": 0, "raman_active": false, "kinetic_energy": "Se 61%, O 32%", "motion": "shifts H₃Se₂O₆ groups"}, {"frequency_cm-1": 85, "symmetry": "Au (∥ b)", "relative_intensity": 0, "raman_active": false, "kinetic_energy": "Na 47%, O 26%, Se 26%"}, {"frequency_cm-1": 92, "symmetry": "Ag", "relative_intensity": null, "raman_active": true, "kinetic_energy": "O 80%, Se 19%", "motion": "bends H₃Se₂O₆ groups"}, {"frequency_cm-1": 110, "symmetry": "Bu (⊥ b)", "relative_intensity": 0, "raman_active": false, "kinetic_energy": "Na 59%, O 30%"}, {"frequency_cm-1": 110, "symmetry": "Bg", "relative_intensity": null, "raman_active": true, "kinetic_energy": "O 55%, Se 45%"}, {"frequency_cm-1": 114, "symmetry": "Bg", "relative_intensity": null, "raman_active": true, "kinetic_energy": "O 70%, Se 29%", "motion": "bends H₃Se₂O₆ groups"}, {"frequency_cm-1": 117, "symmetry": "Ag", "relative_intensity": null, "raman_active": true, "kinetic_energy": "Se 56%, O 43%", "motion": "turns H₃Se₂O₆ groups"}, {"frequency_cm-1": 119, "symmetry": "Au (∥ b)", "relative_intensity": 0, "raman_active": false, "kinetic_energy": "Na 58%, O 20%, Se 20%"}, {"frequency_cm-1": 126, "symmetry": "Ag", "relative_intensity": null, "raman_active": true, "kinetic_energy": "Se 71%, O 28%", "motion": "bends H₃Se₂O₆ groups"}, {"frequency_cm-1": 137, "symmetry": "Bu (⊥ b)", "relative_intensity": 0, "raman_active": false, "kinetic_energy": "O 51%, Na 38%", "motion": "bends H₃Se₂O₆ groups"}, {"frequency_cm-1": 140, "symmetry": "Au (∥ b)", "relative_intensity": 0, "raman_active": false, "kinetic_energy": "O 67%, Na 27%", "motion": "bends H₃Se₂O₆ groups"}, {"frequency_cm-1": 141, "symmetry": "Bu (⊥ b)", "relative_intensity": 1, "raman_active": false, "kinetic_energy": "Na 83%"}, {"frequency_cm-1": 168, "symmetry": "Bg", "relative_intensity": null, "raman_active": true, "kinetic_energy": "Se 59%, O 40%"}, {"frequency_cm-1": 176, "symmetry": "Bu (⊥ b)", "relative_intensity": 0, "raman_active": false, "kinetic_energy": "O 86%", "motion": "bends H₃Se₂O₆ groups"}, {"frequency_cm-1": 193, "symmetry": "Bg", "relative_intensity": null, "raman_active": true, "kinetic_energy": "O 74%, Se 24%", "motion": "turns H₃Se₂O₆ groups"}, {"frequency_cm-1": 193, "symmetry": "Bu (⊥ b)", "relative_intensity": 1, "raman_active": false, "kinetic_energy": "O 57%, Se 36%", "motion": "bends H₃Se₂O₆ groups"}, {"frequency_cm-1": 205, "symmetry": "Au (∥ b)", "relative_intensity": 0, "raman_active": false, "kinetic_energy": "Na 46%, O 41%"}, {"frequency_cm-1": 229, "symmetry": "Ag", "relative_intensity": null, "raman_active": true, "kinetic_energy": "O 84%", "motion": "bends H₃Se₂O₆ groups"}, {"frequency_cm-1": 260, "symmetry": "Bg", "relative_intensity": null, "raman_active": true, "kinetic_energy": "O 92%", "motion": "bends H₃Se₂O₆ groups"}, {"frequency_cm-1": 265, "symmetry": "Au (∥ b)", "relative_intensity": 0, "raman_active": false, "kinetic_energy": "O 85%", "motion": "bends H₃Se₂O₆ groups"}, {"frequency_cm-1": 269, "symmetry": "Bu (⊥ b)", "relative_intensity": 0, "raman_active": false, "kinetic_energy": "Na 69%, O 23%"}, {"frequency_cm-1": 275, "symmetry": "Ag", "relative_intensity": null, "raman_active": true, "kinetic_energy": "O 93%", "motion": "bends H₃Se₂O₆ groups"}, {"frequency_cm-1": 281, "symmetry": "Au (∥ b)", "relative_intensity": 0, "raman_active": false, "kinetic_energy": "Na 50%, O 42%"}, {"frequency_cm-1": 315, "symmetry": "Ag", "relative_intensity": null, "raman_active": true, "kinetic_energy": "O 89%", "motion": "bends H₃Se₂O₆ groups"}, {"frequency_cm-1": 316, "symmetry": "Bg", "relative_intensity": null, "raman_active": true, "kinetic_energy": "O 87%", "motion": "bends H₃Se₂O₆ groups"}, {"frequency_cm-1": 320, "symmetry": "Bu (⊥ b)", "relative_intensity": 0, "raman_active": false, "kinetic_energy": "O 86%", "motion": "bends H₃Se₂O₆ groups"}, {"frequency_cm-1": 339, "symmetry": "Au (∥ b)", "relative_intensity": 0, "raman_active": false, "kinetic_energy": "O 72%, Na 19%", "motion": "bends H₃Se₂O₆ groups"}, {"frequency_cm-1": 381, "symmetry": "Au (∥ b)", "relative_intensity": 0, "raman_active": false, "kinetic_energy": "O 91%", "motion": "bends H₃Se₂O₆ groups"}, {"frequency_cm-1": 399, "symmetry": "Ag", "relative_intensity": null, "raman_active": true, "kinetic_energy": "O 83%", "motion": "bends H₃Se₂O₆ groups"}, {"frequency_cm-1": 424, "symmetry": "Bg", "relative_intensity": null, "raman_active": true, "kinetic_energy": "O 87%", "motion": "bends H₃Se₂O₆ groups"}, {"frequency_cm-1": 427, "symmetry": "Bu (⊥ b)", "relative_intensity": 2, "raman_active": false, "kinetic_energy": "O 79%, Se 17%", "motion": "bends H₃Se₂O₆ groups"}, {"frequency_cm-1": 434, "symmetry": "Bu (⊥ b)", "relative_intensity": 5, "raman_active": false, "kinetic_energy": "O 87%", "motion": "bends H₃Se₂O₆ groups"}, {"frequency_cm-1": 516, "symmetry": "Au (∥ b)", "relative_intensity": 16, "raman_active": false, "kinetic_energy": "O 63%, Se 16%", "motion": "bends H₃Se₂O₆ groups"}, {"frequency_cm-1": 539, "symmetry": "Ag", "relative_intensity": null, "raman_active": true, "kinetic_energy": "O 83%, Se 16%", "motion": "stretches Se–O"}, {"frequency_cm-1": 547, "symmetry": "Bg", "relative_intensity": null, "raman_active": true, "kinetic_energy": "O 84%, Se 16%", "motion": "stretches Se–O"}, {"frequency_cm-1": 629, "symmetry": "Ag", "relative_intensity": null, "raman_active": true, "kinetic_energy": "O 82%, Se 17%", "motion": "stretches Se–O"}, {"frequency_cm-1": 633, "symmetry": "Au (∥ b)", "relative_intensity": 0, "raman_active": false, "kinetic_energy": "O 81%, Se 17%", "motion": "stretches Se–O"}, {"frequency_cm-1": 646, "symmetry": "Bu (⊥ b)", "relative_intensity": 3, "raman_active": false, "kinetic_energy": "O 81%, Se 16%", "motion": "stretches Se–O"}, {"frequency_cm-1": 664, "symmetry": "Bg", "relative_intensity": null, "raman_active": true, "kinetic_energy": "O 78%, Se 18%", "motion": "stretches Se–O"}, {"frequency_cm-1": 789, "symmetry": "Au (∥ b)", "relative_intensity": 6, "raman_active": false, "kinetic_energy": "O 66%, H 17%, Se 16%", "motion": "stretches Se–O"}, {"frequency_cm-1": 790, "symmetry": "Bu (⊥ b)", "relative_intensity": 0, "raman_active": false, "kinetic_energy": "O 62%, H 20%, Se 17%", "motion": "stretches Se–O"}, {"frequency_cm-1": 818, "symmetry": "Ag", "relative_intensity": null, "raman_active": true, "kinetic_energy": "O 82%, Se 15%", "motion": "stretches Se–O"}, {"frequency_cm-1": 841, "symmetry": "Bg", "relative_intensity": null, "raman_active": true, "kinetic_energy": "O 86%", "motion": "stretches Se–O"}, {"frequency_cm-1": 847, "symmetry": "Au (∥ b)", "relative_intensity": 0, "raman_active": false, "kinetic_energy": "O 69%, H 18%", "motion": "stretches Se–O"}, {"frequency_cm-1": 862, "symmetry": "Ag", "relative_intensity": null, "raman_active": true, "kinetic_energy": "O 94%", "motion": "stretches O–H symmetrically"}, {"frequency_cm-1": 867, "symmetry": "Bu (⊥ b)", "relative_intensity": 1, "raman_active": false, "kinetic_energy": "O 76%", "motion": "stretches Se–O"}, {"frequency_cm-1": 875, "symmetry": "Bg", "relative_intensity": null, "raman_active": true, "kinetic_energy": "O 90%", "motion": "stretches Se–O"}, {"frequency_cm-1": 945, "symmetry": "Au (∥ b)", "relative_intensity": 2, "raman_active": false, "kinetic_energy": "H 96%", "motion": "bends H₃Se₂O₆ groups"}, {"frequency_cm-1": 950, "symmetry": "Ag", "relative_intensity": null, "raman_active": true, "kinetic_energy": "H 96%", "motion": "bends H₃Se₂O₆ groups"}, {"frequency_cm-1": 955, "symmetry": "Bg", "relative_intensity": null, "raman_active": true, "kinetic_energy": "H 97%", "motion": "bends H₃Se₂O₆ groups"}, {"frequency_cm-1": 959, "symmetry": "Bu (⊥ b)", "relative_intensity": 0, "raman_active": false, "kinetic_energy": "H 93%", "motion": "bends H₃Se₂O₆ groups"}, {"frequency_cm-1": 1122, "symmetry": "Bu (⊥ b)", "relative_intensity": 2, "raman_active": false, "kinetic_energy": "H 98%", "motion": "bends H₃Se₂O₆ groups"}, {"frequency_cm-1": 1131, "symmetry": "Au (∥ b)", "relative_intensity": 0, "raman_active": false, "kinetic_energy": "H 98%", "motion": "bends H₃Se₂O₆ groups"}, {"frequency_cm-1": 1249, "symmetry": "Bu (⊥ b)", "relative_intensity": 3, "raman_active": false, "kinetic_energy": "H 94%", "motion": "bends H₃Se₂O₆ groups"}, {"frequency_cm-1": 1258, "symmetry": "Bg", "relative_intensity": null, "raman_active": true, "kinetic_energy": "H 93%", "motion": "bends H₃Se₂O₆ groups"}, {"frequency_cm-1": 1269, "symmetry": "Ag", "relative_intensity": null, "raman_active": true, "kinetic_energy": "H 95%", "motion": "bends H₃Se₂O₆ groups"}, {"frequency_cm-1": 1270, "symmetry": "Au (∥ b)", "relative_intensity": 0, "raman_active": false, "kinetic_energy": "H 95%", "motion": "bends H₃Se₂O₆ groups"}, {"frequency_cm-1": 1431, "symmetry": "Bu (⊥ b)", "relative_intensity": 2, "raman_active": false, "kinetic_energy": "H 94%", "motion": "bends H₃Se₂O₆ groups"}, {"frequency_cm-1": 1433, "symmetry": "Au (∥ b)", "relative_intensity": 5, "raman_active": false, "kinetic_energy": "H 94%", "motion": "bends H₃Se₂O₆ groups"}, {"frequency_cm-1": 2753, "symmetry": "Ag", "relative_intensity": null, "raman_active": true, "kinetic_energy": "H 93%", "motion": "stretches O–H"}, {"frequency_cm-1": 2753, "symmetry": "Au (∥ b)", "relative_intensity": 47, "raman_active": false, "kinetic_energy": "H 93%", "motion": "stretches O–H"}, {"frequency_cm-1": 2836, "symmetry": "Bu (⊥ b)", "relative_intensity": 28, "raman_active": false, "kinetic_energy": "H 93%", "motion": "stretches O–H"}, {"frequency_cm-1": 2848, "symmetry": "Bg", "relative_intensity": null, "raman_active": true, "kinetic_energy": "H 93%", "motion": "stretches O–H"}]}}, "ground_state": {"method": "r²SCAN", "program": "dft", "energy_above_hull_meV_per_atom": 28, "magnetic_order": "none"}, "notes_on_the_results": {"notes": ["The mode at 760i cm⁻¹ would give the strongest line if its frequency were real. No line or strength counts as a value, since the structure is unstable.", "The Born charges, as means over directions and each element's atoms, are 1.16 for Na, 0.95 for H, 2.52 for Se and −1.51 for O. A line's dipole needn't follow from the mean Born charges, since their principal values run from 0.15 to 3.24 for H, from 1.77 to 3.08 for Se and from −3.31 to −0.73 for O.", "An imaginary frequency means that in r²SCAN the crystal would distort along that vibration. Moving the atoms along the vibration at 760i cm⁻¹ would lower the space group to Pc.", "A proton lies in a short hydrogen bond, which harmonic vibrations describe poorly.", "The remaining notes are on the crystal's structure and ground state.", "The crystal lies 28 meV per atom above another structure of this formula, one from the Materials Project in space group Pc."]}, "run_times": {"this_property": ["r²SCAN DFPT Γ-point phonons, permittivity and Born charges with their ground state (24 atoms, 36 k-points, further k-points of its own for the field's response): 47 s on 16 vCPUs (Intel Xeon)."]}}